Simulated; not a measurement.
{"formula": "HgCd3Te4", "space_group": "P-43m", "property": "Seebeck coefficient against doping and temperature", "of": {"carriers": "electrons"}, "method": {"name": "Boltzmann equation at a constant relaxation time, on HSE06's bands with spin–orbit coupling, as our own script fitted them to its levels and r²SCAN's", "program": "The DFT code and BoltzTraP2 26.3.1", "known_error": "In our tests on 16 doped crystals with gaps under 1 eV in r²SCAN, it missed 66 measured coefficients by 20 μV/K in the median, and nine in ten by under 70."}, "notes": ["BoltzTraP2 interpolated the bands from 58 k-points that symmetry leaves distinct, and misses further points near the edges by about 1 meV.", "Each mass is that of one parabolic band with as many electrons and the same conductivity or Seebeck coefficient.", "While one sign of carrier conducts, the coefficient depends on how the relaxation time changes with energy, and not on its length. The second set of values has scattering in proportion to the density of states, which in doped crystals missed measurements by more, nearly always falling short, and sometimes had the wrong sign.", "Doping only moves the Fermi level in the static crystal's bands, which is crude at 10²¹ per cm³. Phonon drag and polarons are left out, and whether the crystal can be so doped or so heated isn't calculated.", "The remaining notes are on the crystal's structure and ground state.", "The ground state's two gaps alone don't show whether spin–orbit coupling has inverted the bands.", "Without spin–orbit coupling, a narrow gap in r²SCAN+rVV10 of a compound of Sb, Te, Hg or Tl can be too wide as well as too narrow.", "With spin–orbit coupling a gap in r²SCAN+rVV10 is usually too narrow, unless the bands are inverted, so it needn't be nearer the real one than the gap without."], "caution": "Some of these results are doubtful; see the notes after them.", "structure": {"cell": {"a": 6.519}, "sites": [["Hg", "1a", 0, 0, 0], ["Cd", "3c", 0, 0.5, 0.5], ["Te", "4e", 0.2506, 0.2506, 0.2506]], "relaxed_in": "r²SCAN+rVV10", "starting_structure": "an ordered model of a disordered alloy, made by putting other elements into a structure from the Materials Project or the Crystallography Open Database and relaxing it with the learned potential PET-OMat"}, "values": {"net_doping_per_cm3": [1e+18, 1e+19, 1e+20, 1e+21], "seebeck_coefficient_microvolt_per_K": {"300 K": [-170, -53, null, null], "600 K": [-258, -103, null, null], "900 K": [-316, -149, null, null]}, "seebeck_coefficient_with_scattering_by_density_of_states_microvolt_per_K": {"300 K": [-119, -20, null, null], "600 K": [-196, -48, null, null], "900 K": [-246, -79, null, null]}, "conductivity_over_relaxation_time_1e18_per_ohm_m_s": {"300 K": [0.34, 2.7, null, null], "600 K": [0.3, 2.5, null, null], "900 K": [0.27, 2.4, null, null]}, "undoped_seebeck_coefficient_microvolt_per_K": {"600 K": -485, "900 K": -316}, "undoped_seebeck_coefficient_with_scattering_by_density_of_states_microvolt_per_K": {"600 K": -676, "900 K": -446}, "undoped_conductivity_over_relaxation_time_1e18_per_ohm_m_s": {"600 K": 0.0011, "900 K": 0.028}, "undoped_carriers_of_each_sign_per_cm3": {"600 K": 3000000000000000.0, "900 K": 8.6e+16}, "fermi_level_above_the_conduction_band_bottom_eV": {"300 K": [0.03, 0.19, null, null], "600 K": [-0.01, 0.18, null, null], "900 K": [-0.08, 0.15, null, null]}, "conductivity_mass_in_electron_masses": {"300 K": [0.082, 0.1, null, null], "600 K": [0.092, 0.11, null, null], "900 K": [0.1, 0.12, null, null]}, "seebeck_mass_in_electron_masses": {"300 K": [0.073, 0.084, null, null], "600 K": [0.078, 0.087, null, null], "900 K": [0.085, 0.093, null, null]}, "highest_power_factor_over_relaxation_time_1e10_W_per_m_K2_s": {"300 K": 1.0, "600 K": 2.8, "900 K": 6.5}, "doping_at_that_power_factor_per_cm3": {"300 K": 2e+18, "600 K": 6e+18, "900 K": 7e+19}, "seebeck_coefficient_at_that_power_factor_microvolt_per_K": {"300 K": -139, "600 K": -135, "900 K": -76}, "with_a_coefficient_of_at_least_100_microvolt_per_K": {"highest_power_factor_over_relaxation_time_1e10_W_per_m_K2_s": {"900 K": 5.4}, "doping_at_that_power_factor_per_cm3": {"900 K": 3e+19}, "seebeck_coefficient_at_that_power_factor_microvolt_per_K": {"900 K": -100}}, "gap_of_these_bands_eV": 0.82}, "ground_state": {"method": "r²SCAN+rVV10", "program": "dft", "energy_above_hull_meV_per_atom": 4, "magnetic_order": "none"}, "notes_on_the_results": {"notes": ["The bands are r²SCAN's, corrected by a fit to HSE06's own levels at 34 k-points. Near the edges the fit misses a point that is left out of it by about 1 meV, on average.", "The bands have a gap of 0.82 eV, against a gap of 0.49 eV in r²SCAN with spin–orbit coupling.", "Within 0.3 eV of their bottom, the conduction bands have minima at Γ (one valley).", "The undoped values hang on the gap, and the coefficient above all on the assumption that electrons and holes have the same relaxation time. At 600 and 900 K they hold only for a perfect crystal, since a real one's defects can outnumber so few carriers. At 300 K the gap is too wide for the sums to give them.", "A null Seebeck coefficient at one doping is where the Fermi level would lie over 0.5 eV beyond the gap, which wasn't calculated.", "The highest power factor is sought among the dopings of 10¹⁷ to 10²¹ per cm³ that give the coefficient the carriers' own sign, and leave the Fermi level within 0.5 eV of the gap. At 900 K it is still rising at one of those limits. At 900 K its coefficient is under 100 μV/K in size, so the carriers' own conduction of heat would leave a poor thermoelectric."]}, "run_times": {"this_property": ["r²SCAN single point, 2 runs (8 atoms): 6 s (32 k-points) and 10 s (128 k-points) on 4 vCPUs (AMD EPYC).", "r²SCAN single point with band energies, 2 runs (8 atoms, 5×5×5 k-mesh): 9 s (bands at 2 k-points) and 16 s (bands at 36 k-points) on 4 vCPUs (AMD EPYC).", "r²SCAN+SOC single point with band energies, 4 runs (8 atoms, 5×5×5 k-mesh): from 13 s (bands at 14 k-points) to 31 s (bands at 46 k-points) on 16 vCPUs (AMD EPYC), summing to 77 s.", "r²SCAN+SOC single point with band energies, 2 runs (8 atoms, 5×5×5 k-mesh): 27 s (bands at 3 k-points) and 29 s (bands at 4 k-points) on 4 vCPUs (AMD EPYC).", "Gaussian-process model of a hybrid's correction to the bands, 3 runs: 1 s each on 4 vCPUs (AMD EPYC), summing to 3 s.", "HSE06+SOC single point with band energies, 4 runs (8 atoms, 3×3×3 k-mesh, light settings): from 1.9 min to 4.0 min (both of those: bands at 9 k-points) on 32 vCPUs, summing to 11 min.", "BoltzTraP2, band interpolation and Boltzmann transport (8 atoms, 10 bands, 58 irreducible k-points): 4 s on 4 vCPUs (AMD EPYC).", "BoltzTraP2, band interpolation and search for valleys (8 atoms, 10 bands, 58 irreducible k-points): 3 s on 4 vCPUs (AMD EPYC).", "Together these used 6.6 vCPU-hours."]}}